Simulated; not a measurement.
{"formula": "NbI2Br2", "space_group": "Immm", "property": "electric field gradients and quadrupole couplings", "method": {"name": "r²SCAN+rVV10", "program": "dft", "known_error": "In our tests on 74 crystals, 83 quadrupole couplings of various elements lay typically 10% from the measured ones, and within 25% four times in five, though small ones can be far off."}, "notes": ["The gradients are for atoms at rest. Vzz is the tensor's principal value of largest size. A coupling is the size of eQVzz/h, for the isotope's tabulated quadrupole moment Q (Stone, IAEA, INDC(NDS)-0833, 2021). A site's number counts its element's sites in the structure's order.", "Spin–orbit coupling is left out, which can move the gradients at and beside I. In our tests it moved some heavy elements' by next to nothing, and Bi's in Bi₂Se₃ by over half."], "caution": "The crystal's structure or ground state is in some doubt; see the notes after the results.", "structure": {"cell": {"a": 7.612, "b": 8.548, "c": 10.008}, "sites": [["Nb", "4e", 0.2105, 0, 0], ["I", "4i", 0, 0, 0.2241], ["I", "4j", 0.5, 0, 0.1922], ["Br", "8n", 0.2377, 0.2887, 0]], "relaxed_in": "r²SCAN+rVV10", "starting_structure": "a calculated one from the Open Quantum Materials Database"}, "values": {"sites": {"Nb": {"Vzz_1e21_V_per_m2": 1.04, "asymmetry": 0.06, "isotope": "93Nb", "quadrupole_coupling_size_MHz": 8.05, "highest_NQR_line_MHz": 1.34}, "I1": {"Vzz_1e21_V_per_m2": -27.8, "asymmetry": 0.07, "isotope": "127I", "quadrupole_coupling_size_MHz": 463, "highest_NQR_line_MHz": 139}, "I2": {"Vzz_1e21_V_per_m2": -38.7, "asymmetry": 0.45, "isotope": "127I", "quadrupole_coupling_size_MHz": 644, "highest_NQR_line_MHz": 186}, "Br": {"Vzz_1e21_V_per_m2": 11.9, "asymmetry": 0.24, "Vzz_axis": "along b (towards a neighbouring Nb)", "isotope": "79Br", "quadrupole_coupling_size_MHz": 89.0, "highest_NQR_line_MHz": 44.9}}}, "ground_state": {"method": "r²SCAN+rVV10", "program": "dft", "energy_above_hull_meV_per_atom": 0, "magnetic_order": "none"}, "notes_on_the_results": {"notes": ["By Löwdin's projections, Br's p orbital along the axis of Vzz holds 1.68 electrons, and the two across it 1.80 each on average. These counts move charge from anions to cations, so they compare only between sites with like neighbours, and to about 0.03 electron. In our tests an imbalance of under 0.2 electron followed the gradient poorly.", "The remaining notes are on the crystal's structure and ground state.", "At its size, the gap in r²SCAN+rVV10 is typically 20 to 40% too narrow, by our tests, and can be under half the real one."]}, "run_times": {"this_property": ["r²SCAN+rVV10 single point with electric field gradients (10 atoms, 5×5×5 k-mesh): 40 s on 4 vCPUs (Intel Xeon).", "r²SCAN+rVV10 single point (10 atoms, 5×5×5 k-mesh): 52 s on 4 vCPUs (Intel Xeon).", "Together these used 6.1 vCPU-minutes."]}}